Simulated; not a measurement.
{"formula": "PdGeSeS2", "space_group": "C2/m", "property": "point defect", "of": {"defect": "Al on Ge's site"}, "method": {"name": "r²SCAN+rVV10 supercell at one k-point, searched from several starting structures in PBEsol, corrected for its size, and set against HSE06's band edges", "program": "VASP 6.6.1, with our DFT code for the band edges and the permittivity, and pydefect 0.10.1 for the correction", "known_error": "Twenty-four acceptors' levels were 0.26 eV from measured ones on average, and mostly too deep; formation energies were 0.5 eV off for Schottky and Frenkel pairs, nearly all in halides, and a like calculation of neutral oxygen vacancies was 0.8 eV off."}, "notes": ["Charges from +1 to −1 were calculated, in a supercell of 50 atoms whose images lie 10.1 Å apart. There, at one mean-value k-point, away from Γ, VASP relaxed nine defect structures with PBEsol, and then, with r²SCAN+rVV10, the best at each charge that the defect held. A relaxation stops, often at its first step in the second functional, once it is predicted to gain under 4 meV more in the first or 8 meV in the second, and that gain is counted. One that runs out of steps may have up to 50 meV left. The size correction (after Kumagai and Oba) uses a static permittivity of 6.4 to 11.7 by axis.", "This method has missed carriers that trap themselves on low-spin Co in its oxides, so it may miss one on Pd here, and a level near a band edge may in truth be deeper.", "The remaining notes are on the crystal's structure and ground state.", "The gap in r²SCAN+rVV10 is typically 20 to 30% too narrow, by our tests."], "caution": "Some of these results are doubtful; see the notes after them.", "values": {"host_band_gap_eV": 2.04, "stable_charges": [0, -1], "transition_levels": [{"charges": "0/-1", "above_valence_band_eV": 0.14, "below_conduction_band_eV": 1.91, "kind": "probably a shallow acceptor"}], "formation_energy_with_fermi_level_at_valence_band_top_eV": {"+1": 1.75, "0": 1.59, "-1": 1.73}, "formation_energy_with_fermi_level_in_mid_gap_eV": 0.71, "growth_for_these_energies": {"favours_the_defect": "most", "chemical_potentials_from_elements_at_0_K_eV": {"Al": -2.69, "Ge": -0.6}, "in_equilibrium_with": ["solid PdGeS₃ from the Materials Project", "solid PdGeSe₃ from Alexandria", "solid Al₂S₃ from the Materials Project", "solid PdSe₂ (structure by analogy)", "solid PdGeS (structure by analogy)"]}, "unpaired_electrons": {"0": 1, "-1": 0}}, "structure": {"cell": {"a": 14.324, "b": 3.502, "c": 9.364, "beta": 107.33}, "sites": [["Pd", "4i", 0.1174, 0, 0.4823], ["Ge", "4i", 0.4152, 0, 0.1904], ["Se", "4i", 0.4118, 0, 0.7071], ["S", "4i", 0.1294, 0, 0.9646], ["S", "4i", 0.3251, 0, 0.3476]], "relaxed_in": "r²SCAN+rVV10", "starting_structure": "a calculated one from the Open Quantum Materials Database"}, "ground_state": {"method": "r²SCAN+rVV10", "program": "our DFT code", "energy_above_hull_meV_per_atom": 2, "magnetic_order": "none"}, "notes_on_the_results": {"notes": ["Aligned by the mean electrostatic potential, HSE06's valence-band top lies 0.46 eV below r²SCAN+rVV10's, and its conduction-band bottom 0.34 eV above r²SCAN+rVV10's, whose gap is 1.24 eV with the supercell's settings. Unless it is said below, a deep level stays put while those edges move, so its depth changes by that edge's shift.", "No positive state was found to be stable in the gap (though the crossing (+1/0) lies only 0.16 eV inside the valence band). At a charge of 0 the hole has a wide orbital made of the band's own states, so that hole's energy is counted from the valence-band top, and moves with it from r²SCAN to HSE06.", "At a charge of −1, it has 3 S at 2.23 to 2.26 Å and 1 Se at 2.39 Å, where Ge had 3 S at 2.24 Å and 1 Se at 2.38 Å. At a charge of 0, with one unpaired electron and 47% of the atoms' spin on one Se, one S and four Pd, it has 3 S at 2.24 Å and 1 Se at 2.41 Å, where Ge had 3 S at 2.24 Å and 1 Se at 2.38 Å.", "At a charge of +1 it or the atoms near it can rearrange, but the best such structure that was found misses being stable by 0.16 eV where it comes nearest: it has 3 S at 2.20 to 2.34 Å and 1 Se at 2.32 Å, where Ge had 3 S at 2.24 Å and 1 Se at 2.38 Å, and lies 0.5 Å off the site, and one S atom has moved 0.9 Å off its site, and two S have formed a bond of 2.25 Å.", "These energies put the crystal 2 meV per atom above its competing phases of other formulas, which is within the functional's error, so it is taken as level with them, which narrows the chemical potentials' range or fixes them.", "These further numbers aren't settled. At a charge of 0 the search for a trapped hole found one that is bound by 0.45 eV, but only 18% of it lies on its leading atom. The distortion that traps the hole costs 0.23 eV, so that its light would peak at 1.36 eV.", "With the Fermi level less than 0.32 eV below the conduction-band bottom its energy is below zero, so it would form until it had pushed the Fermi level back.", "The level (0/−1) is probably shallow, since nearly all of its depth is the correction for the cell's size. Only the nearest neighbours are listed, so longer bonds may be left out."]}, "run_times": {"this_property": ["Our DFT code, r²SCAN single point, 2 runs (10 atoms): 11 s (60 k-points) and 23 s (225 k-points) on 4 vCPUs (AMD EPYC).", "Our DFT code, r²SCAN single point with band energies (10 atoms, 60 k-points, bands at 104 k-points): 9 s on 16 vCPUs (AMD EPYC).", "Our DFT code, r²SCAN single point with band energies, 2 runs (10 atoms, 60 k-points): 13 s (bands at 26 k-points) and 16 s (bands at 32 k-points) on 4 vCPUs (AMD EPYC).", "Our DFT code, HSE06 single point with band energies (10 atoms, 60 k-points, bands at 5 k-points): 2.2 min on 16 vCPUs (Intel Xeon).", "Our DFT code, r²SCAN single point with band energies (10 atoms, 96 k-points, bands at 4 k-points): 10 s on 4 vCPUs (Intel Xeon).", "Our DFT code, r²SCAN DFPT Γ-point phonons, permittivity and Born charges with their ground state (10 atoms, 60 k-points, further k-points of its own for the field's response): 56 s on 16 vCPUs (Intel Xeon).", "pydefect, finite-size charge corrections, 12 runs: 2 to 3 s each on 4 vCPUs (Intel Xeon), summing to 28 s.", "Its runs, timed or not, include those on the perfect crystal, and any on an element, but not those behind its hull of competing phases."]}}